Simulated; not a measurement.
{"formula": "NiO", "space_group": "Fm-3m", "property": "phonon spectrum", "method": {"name": "harmonic phonons by finite displacements in r²SCAN+U", "program": "The DFT code for the forces and phonopy 4.13 for the interpolation, with our own scripts for the force constants and sums", "known_error": "In our tests of r²SCAN on magnetic insulators, mostly with a U, the highest optical frequency at Γ, without any longitudinal shift, was typically 1% from the measured one and at worst 35% (17 crystals), and the entropy, which lacks the spins' part, up to 22% too low (4)."}, "notes": ["The force constants are from frozen waves at 13 distinct wavevectors, on a superlattice that is at least 11 Å across.", "Its magnetic state has less symmetry than its space group, as has any distortion that comes with it, which can split modes, and where it makes two kinds of one named point, the softer is listed.", "The LO–TO splitting is from Born charges and ε∞ found by perturbation theory with PBEsol+U, on the crystal as relaxed in PBEsol+U, so the longitudinal modes and the highest frequency are less sure than the rest.", "The optical frequencies at Γ are without the shift of the longitudinal modes.", "The sums over the modes are given whether or not the crystal survives to each temperature, and leave out anharmonicity, thermal expansion and the spins' part.", "An instability between the calculated wavevectors could be missed, as could a weak one to a uniform strain.", "The Debye temperature is that of a Debye spectrum with the same mean frequency, and can lie far from the usual one, which rests on the sound waves.", "The dispersion's lines are in the reciprocal axes of the conventional cell, and run from Γ up to the wave that doubles the primitive cell. A point with * is interpolated, which is least sure for the lowest branches, and can make a real mode imaginary. At ζ = 0 the longitudinal modes have their shift for that direction. The moments make some equivalent directions unlike. Each line is only one of those, and its indices don't say which.", "The remaining notes are on the crystal's structure and ground state.", "In our tests on oxides of divalent Mn or Ni, the gap in r²SCAN with a U was mostly too narrow, by up to 1.8 eV.", "r²SCAN+U can choose the wrong magnetic order, or give one to a crystal that really has none."], "caution": "The crystal's structure or ground state is in some doubt; see the notes after the results.", "structure": {"cell": {"a": 4.183}, "sites": [["Ni", "4a", 0, 0, 0], ["O", "4b", 0.5, 0.5, 0.5]], "relaxed_in": "r²SCAN+U (U = 2.4 eV on Ni)", "starting_structure": "a measured one from the Crystallography Open Database"}, "values": {"has_imaginary_modes": false, "highest_frequency_cm-1": 577, "optical_frequencies_at_gamma_cm-1": [380, 395, 395], "highest_longitudinal_frequency_at_gamma_cm-1": 577, "frequencies_at_zone_boundary_cm-1": {"X": [182, 183, 271, 424, 432, 474], "L": [204, 204, 326, 347, 347, 548]}, "dispersion_cm-1": {"(ζ, 0, 0)": {"ζ = 0": [0, 0, 0, 385, 395, 573], "ζ = 1/4*": [75, 75, 144, 387, 397, 557], "ζ = 1/2": [133, 133, 249, 396, 406, 513], "ζ = 3/4*": [170, 171, 279, 414, 423, 481], "ζ = 1": [182, 183, 271, 424, 432, 474]}, "(ζ, ζ, 0)": {"ζ = 0": [0, 0, 0, 390, 395, 570], "ζ = 1/4*": [108, 122, 186, 372, 394, 560], "ζ = 1/2": [196, 203, 284, 358, 415, 523], "ζ = 3/4*": [200, 244, 254, 401, 454, 477], "ζ = 1": [182, 183, 271, 424, 432, 474]}, "(ζ, ζ, ζ)": {"ζ = 0": [0, 0, 0, 381, 395, 575], "ζ = 1/8*": [72, 73, 121, 377, 389, 574], "ζ = 1/4": [137, 138, 225, 364, 373, 568], "ζ = 3/8*": [186, 188, 302, 349, 354, 556], "ζ = 1/2": [205, 209, 332, 342, 345, 547]}}, "density_of_states": {"bin_width_cm-1": 40, "percent_of_modes": [0, 1, 2, 4, 12, 16, 9, 6, 4, 16, 12, 3, 7, 7, 1]}, "mean_frequency_cm-1": 325, "mean_frequency_by_element_cm-1": {"Ni": 232, "O": 418}, "debye_temperature_of_the_mean_frequency_K": 624, "widest_gap_cm-1": 10, "branch_groups": [{"branches": 3, "range_cm-1": [0, 332], "kinetic_energy_percent": {"Ni": 93}}, {"branches": 3, "range_cm-1": [342, 577], "kinetic_energy_percent": {"O": 93}}], "zero_point_energy_meV_per_atom": 60.5, "vibrational_free_energy_meV_per_atom": {"50 K": 60, "100 K": 60, "200 K": 52, "298 K": 37, "600 K": -47, "1000 K": -215}, "vibrational_entropy_J_per_K_mol_atoms": {"50 K": 0.5, "100 K": 3.1, "200 K": 11.2, "298 K": 18.5, "600 K": 34.0, "1000 K": 46.3}, "isochoric_heat_capacity_J_per_K_mol_atoms": {"50 K": 1.5, "100 K": 7.2, "200 K": 16.1, "298 K": 20.1, "600 K": 23.6, "1000 K": 24.4}, "isochoric_specific_heat_at_298_K_J_per_g_K": 0.538, "mean_on_site_force_constant_N_per_m": {"Ni": 206, "O": 173}, "rms_displacement_along_one_axis_at_298_K_Å": {"Ni": 0.059, "O": 0.068}, "rms_displacement_along_one_axis_at_0_K_Å": {"Ni": 0.037, "O": 0.052}}, "measured": ["The measured heat capacity is 22.2 J/(K·mol of atoms), at 298.15 K, from several heat-capacity studies (quoted by Hummel and Thoenen, Report TM-44-14-05, 2014).", "The measured standard entropy is 19 J/(K·mol of atoms), at 298.15 K, from heat capacities above 54 K (quoted by Archer, Journal of Physical and Chemical Reference Data, 1999).", "The measured highest infrared-active phonon that isn't an LO mode is 399 cm⁻¹, at room temperature, by infrared reflectivity, on a single crystal (Kant et al., 2010).", "A measured heat capacity is at constant pressure, and so tends to lie above one at constant volume. It also includes any share of the spins and of the conduction electrons.", "A measured entropy includes any share of the spins and of the conduction electrons, and what expansion adds, which a value at a fixed volume leaves out.", "A measured frequency includes anharmonicity, which a harmonic one leaves out, and a mode that the measurement doesn't see can lie higher.", "Measured: Debye temperature 595 K (NaCl structure, calorimetric).", "Measured: Debye temperature 595 K (single crystal, calorimetric, low-temperature specific heat).", "Measured: Debye temperature 579 K (298 K, from elastic constants, sound velocities).", "Measured: heat capacity 44.31 J/(mol K) (298 K).", "Measured: heat capacity 22.08 J/(K·mol of atoms) (single crystal, 296.68 K).", "Measured: standard entropy 9.08 cal/(mol K) (298.15 K, low-temperature calorimetry).", "Measured: standard entropy 38 J/(mol K) (cubic, 298 K).", "Measured: standard entropy 9.24 cal/(mol K) (298.1 K, low-temperature calorimetry).", "Measured: zone-centre LO phonon 580 cm⁻¹ (298 K, green NiO, infrared).", "Measured: zone-centre LO phonon 560 cm⁻¹ (NaCl-type, 298 K, black NiO, cation deficient, infrared).", "Measured: zone-centre LO phonon 580 cm⁻¹."], "ground_state": {"method": "r²SCAN+U", "program": "dft", "energy_above_hull_meV_per_atom": 0, "magnetic_order": "antiferromagnetic"}, "notes_on_the_results": {"notes": ["The zone's boundary is listed only where a wave doubles the cell. The softest mode there has 90% of its kinetic energy on Ni, and moves the atoms mostly across the wavevector. Ni moves furthest.", "The forces are those of its calculated antiferromagnetic order at 0 K.", "The remaining notes are on the crystal's structure and ground state.", "The lowest calculated mixture of competing phases rests on the fitted energy of Ni, with which that metal's compounds are usually off by 0.1 eV for each of its atoms, and seldom by over 0.3. Alloys and other metal-rich compounds of Ni are left out in r²SCAN+U, and one of them might lower the mixture."]}, "run_times": {"this_property": ["r²SCAN+U single point, 30 runs (spin-polarised): from 11 s (4 atoms, 256 k-points) to 2.6 min (16 atoms, 64 k-points) on 4 vCPUs (Intel Xeon), summing to 30 min.", "PBEsol+U single point, 2 runs (4 atoms, spin-polarised): 8 s (1,323 k-points) and 10 s (256 k-points) on 4 vCPUs (Intel Xeon).", "PBEsol+U relaxation (4 atoms, 256 k-points, spin-polarised, 4 steps): 18 s on 4 vCPUs (Intel Xeon).", "PBEsol+U single point with band energies, 2 runs (4 atoms, 1,323 k-points, spin-polarised): 10 s (bands at 24 k-points) and 13 s (bands at 155 k-points) on 4 vCPUs (Intel Xeon).", "PBEsol+U DFPT permittivity and Born charges with their ground state (4 atoms, 256 k-points, 256-point k-mesh for the field's response in a reduced basis, spin-polarised): 2.0 min on 4 vCPUs (Intel Xeon).", "phonopy, phonon spectrum and thermal properties from given force constants (2 atoms): 3 s on 4 vCPUs (AMD EPYC).", "phonopy, phonon density of states from given force constants (2 atoms): 2 s on 4 vCPUs (AMD EPYC).", "phonopy, phonon dispersion from given force constants (2 atoms): 2 s on 4 vCPUs (AMD EPYC).", "Together these used 2.2 vCPU-hours."]}}